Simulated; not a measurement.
{"formula": "Cs2RbTaTe4", "space_group": "I-42m", "property": "electric field gradients and quadrupole couplings", "method": {"name": "r²SCAN+rVV10", "program": "dft", "known_error": "In our tests on 74 crystals, 83 quadrupole couplings of various elements lay typically 10% from the measured ones, and within 25% four times in five, though small ones can be far off."}, "notes": ["The gradients are for atoms at rest. Vzz is the tensor's principal value of largest size. A coupling is the size of eQVzz/h, for the isotope's tabulated quadrupole moment Q (Stone, IAEA, INDC(NDS)-0833, 2021).", "Spin–orbit coupling is left out, which can move the gradients at and beside Ta and Te. In our tests it moved some heavy elements' by next to nothing, and Bi's in Bi₂Se₃ by over half.", "The remaining notes are on the crystal's structure and ground state.", "The gap in r²SCAN+rVV10 is typically 20 to 30% too narrow, by our tests.", "With spin–orbit coupling a gap in r²SCAN+rVV10 is usually too narrow, so it needn't be nearer the real one than the gap without."], "values": {"sites": {"Cs": {"Vzz_1e21_V_per_m2": -10.4, "asymmetry": 0.25, "isotope": "133Cs", "quadrupole_coupling_size_MHz": 0.864, "highest_NQR_line_MHz": 0.184}, "Rb": {"Vzz_1e21_V_per_m2": -5.77, "asymmetry": 0.0, "Vzz_axis": "along c", "isotope": "87Rb", "quadrupole_coupling_size_MHz": 18.6, "highest_NQR_line_MHz": 9.31}, "Ta": {"Vzz_1e21_V_per_m2": 0.32, "asymmetry": 0.0, "isotope": "181Ta", "quadrupole_coupling_size_MHz": 24.8, "highest_NQR_line_MHz": 5.31}, "Te": {"Vzz_1e21_V_per_m2": 3.28, "asymmetry": 0.19}}}, "structure": {"cell": {"a": 9.1, "c": 8.7}, "sites": [["Cs", "4c", 0, 0.5, 0], ["Rb", "2a", 0, 0, 0], ["Ta", "2b", 0, 0, 0.5], ["Te", "8i", 0.1664, 0.1664, 0.3261]], "relaxed_in": "r²SCAN+rVV10", "starting_structure": "a calculated one from the Open Quantum Materials Database"}, "ground_state": {"method": "r²SCAN+rVV10", "program": "dft", "energy_above_hull_meV_per_atom": 55, "magnetic_order": "none"}, "run_times": {"this_property": ["r²SCAN+rVV10 single point with electric field gradients (8 atoms, 5×5×5 k-mesh): 32 s on 4 vCPUs (Intel Xeon)."]}}